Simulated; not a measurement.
{"series": "Core levels of the products of the adsorption of SiCl4 on the bare (100) faces of cubic nitrides and carbides", "what_changes": "the compound", "about": "These values are gathered from the members' own records, and the series may have further members that aren't given here. A pair of members is compared in the methods that have both. The methods disagree on it if two put it in opposite orders, each by more than any stated margin, and it's otherwise too close to tell if one is within that margin. Signs are counted likewise. A percentage is null where the mean size is within the margin. Agreement between methods doesn't show that they're right.", "quantities": [{"quantity": "Si 2p3/2 binding energy from the Fermi level, in eV", "methods_and_checks": ["Plane-wave PAW DFT in VASP 6.6.1, as the difference of total energies with and without a core hole, corrected on a surface for the hole's periodic images. Each functional takes the same structure, which r²SCAN+rVV10 in our DFT code relaxed, mostly from a learned potential's proposal. Each element's binding energies are tied to one measured line, so the functionals' agreement on their size shows little, and it's their changes between members that test them. The runs have a frozen core, and on our test molecules r²SCAN's 2p shifts of Al, Si, P and S were on average 6 to 7% larger than all-electron PySCF's, by up to 0.6 eV, and some metals' were off by as large a share or more. A small shift whose initial- and final-state parts nearly cancel can be off by a larger one. A member with unlike atoms of an element gives the sort that its note names. Unless the quantity names an element, that atom can be of another element from one member to the next, as the one that binds comes first. Outside metals each face has its own zero, its vacuum level, so a change of binding energy between faces includes that of their potentials, and spectra wouldn't show it as it stands. Members can differ in their site and coverage, and their own records have the known errors."], "members": [{"member": "bare TiN(100)", "note": "2p3/2 of Si in Cl3Si, bonded to 3 Cl, and to Ti of the surface; its sort is unchecked against measurements", "r²SCAN": 101.94, "RPBE": 101.81, "PBEsol": 101.84}, {"member": "bare cubic TaN(100), distorted", "note": "2p3/2 of Si, bonded to N of the surface; its own record has a doubt; its sort is unchecked against measurements. Here the slab is probably too thin or too distorted, so Ta's lines may be off by 0.8 eV, which can be most of a shift, and others are less sure.", "r²SCAN": 101.26, "RPBE": 101.23, "PBEsol": 101.26}], "agreement": {"margin": 0.1, "all methods": {"on_each_member's_sign": {"agree": 2, "disagree": 0}, "on_each_pair's_order": {"agree": 1, "disagree": 0}}, "RPBE against r²SCAN": {"on_each_member's_sign": {"agree": 2, "disagree": 0}, "on_each_pair's_order": {"agree": 1, "disagree": 0}, "mean_difference": -0.08, "mean_absolute_difference_as_percent_of_the_mean_size": 0.1, "mean_absolute_difference_in_changes_between_members_as_percent_of_their_mean_size": 14.7}, "PBEsol against r²SCAN": {"on_each_member's_sign": {"agree": 2, "disagree": 0}, "on_each_pair's_order": {"agree": 1, "disagree": 0}, "mean_difference": -0.05, "mean_absolute_difference_as_percent_of_the_mean_size": 0.0, "mean_absolute_difference_in_changes_between_members_as_percent_of_their_mean_size": 14.7}}}, {"quantity": "shift from free SiCl4's Si bonded to 4 Cl, in eV", "methods_and_checks": ["Plane-wave PAW DFT in VASP 6.6.1, as the difference of total energies with and without a core hole, corrected on a surface for the hole's periodic images. Each functional takes the same structure, which r²SCAN+rVV10 in our DFT code relaxed, mostly from a learned potential's proposal. Each element's binding energies are tied to one measured line, so the functionals' agreement on their size shows little, and it's their changes between members that test them. The runs have a frozen core, and on our test molecules r²SCAN's 2p shifts of Al, Si, P and S were on average 6 to 7% larger than all-electron PySCF's, by up to 0.6 eV, and some metals' were off by as large a share or more. A small shift whose initial- and final-state parts nearly cancel can be off by a larger one. A member with unlike atoms of an element gives the sort that its note names. Unless the quantity names an element, that atom can be of another element from one member to the next, as the one that binds comes first. Outside metals each face has its own zero, its vacuum level, so a change of binding energy between faces includes that of their potentials, and spectra wouldn't show it as it stands. Members can differ in their site and coverage, and their own records have the known errors."], "members": [{"member": "bare TiN(100)", "note": "2p3/2 of Si in Cl3Si, bonded to 3 Cl, and to Ti of the surface; counted from free SiCl4's Si bonded to 4 Cl; its sort is unchecked against measurements", "r²SCAN": -5.55, "RPBE": -5.48, "PBEsol": -5.24}, {"member": "bare cubic TaN(100), distorted", "note": "2p3/2 of Si, bonded to N of the surface; counted from free SiCl4's Si bonded to 4 Cl; its own record has a doubt; its sort is unchecked against measurements. Here the slab is probably too thin or too distorted, so Ta's lines may be off by 0.8 eV, which can be most of a shift, and others are less sure.", "r²SCAN": -5.66, "RPBE": -5.5, "PBEsol": -5.24}], "agreement": {"margin": 0.1, "all methods": {"on_each_member's_sign": {"agree": 2, "disagree": 0}, "on_each_pair's_order": {"agree": 0, "disagree": 0, "too_close_to_tell": 1}}, "RPBE against r²SCAN": {"on_each_member's_sign": {"agree": 2, "disagree": 0}, "on_each_pair's_order": {"agree": 0, "disagree": 0, "too_close_to_tell": 1}, "mean_difference": 0.115, "mean_absolute_difference_as_percent_of_the_mean_size": 2.1, "mean_absolute_difference_in_changes_between_members_as_percent_of_their_mean_size": 81.8}, "PBEsol against r²SCAN": {"on_each_member's_sign": {"agree": 2, "disagree": 0}, "on_each_pair's_order": {"agree": 0, "disagree": 0, "too_close_to_tell": 1}, "mean_difference": 0.365, "mean_absolute_difference_as_percent_of_the_mean_size": 6.5, "mean_absolute_difference_in_changes_between_members_as_percent_of_their_mean_size": 100.0}}}, {"quantity": "Cl 2p3/2 binding energy from the Fermi level, in eV", "methods_and_checks": ["Plane-wave PAW DFT in VASP 6.6.1, as the difference of total energies with and without a core hole, corrected on a surface for the hole's periodic images. Each functional takes the same structure, which r²SCAN+rVV10 in our DFT code relaxed, mostly from a learned potential's proposal. Each element's binding energies are tied to one measured line, so the functionals' agreement on their size shows little, and it's their changes between members that test them. The runs have a frozen core, and on our test molecules r²SCAN's 2p shifts of Al, Si, P and S were on average 6 to 7% larger than all-electron PySCF's, by up to 0.6 eV, and some metals' were off by as large a share or more. A small shift whose initial- and final-state parts nearly cancel can be off by a larger one. A member with unlike atoms of an element gives the sort that its note names. Unless the quantity names an element, that atom can be of another element from one member to the next, as the one that binds comes first. Outside metals each face has its own zero, its vacuum level, so a change of binding energy between faces includes that of their potentials, and spectra wouldn't show it as it stands. Members can differ in their site and coverage, and their own records have the known errors."], "members": [{"member": "bare TiN(100)", "note": "2p3/2 of Cl, bonded to Ti of the surface; its sort is unchecked against measurements", "r²SCAN": 197.97, "RPBE": 197.94, "PBEsol": 197.93}, {"member": "bare cubic TaN(100), distorted", "note": "2p3/2 of Cl, bonded to Ta of the surface; its own record has a doubt; its sort is unchecked against measurements. Here the slab is probably too thin or too distorted, so Ta's lines may be off by 0.8 eV, which can be most of a shift, and others are less sure.", "r²SCAN": 198.85, "RPBE": 198.87, "PBEsol": 198.86}], "agreement": {"margin": 0.1, "all methods": {"on_each_member's_sign": {"agree": 2, "disagree": 0}, "on_each_pair's_order": {"agree": 1, "disagree": 0}}, "RPBE against r²SCAN": {"on_each_member's_sign": {"agree": 2, "disagree": 0}, "on_each_pair's_order": {"agree": 1, "disagree": 0}, "mean_difference": -0.005, "mean_absolute_difference_as_percent_of_the_mean_size": 0.0, "mean_absolute_difference_in_changes_between_members_as_percent_of_their_mean_size": 5.7}, "PBEsol against r²SCAN": {"on_each_member's_sign": {"agree": 2, "disagree": 0}, "on_each_pair's_order": {"agree": 1, "disagree": 0}, "mean_difference": -0.015, "mean_absolute_difference_as_percent_of_the_mean_size": 0.0, "mean_absolute_difference_in_changes_between_members_as_percent_of_their_mean_size": 5.7}}}, {"quantity": "shift from free SiCl4's Cl bonded to Si, in eV", "methods_and_checks": ["Plane-wave PAW DFT in VASP 6.6.1, as the difference of total energies with and without a core hole, corrected on a surface for the hole's periodic images. Each functional takes the same structure, which r²SCAN+rVV10 in our DFT code relaxed, mostly from a learned potential's proposal. Each element's binding energies are tied to one measured line, so the functionals' agreement on their size shows little, and it's their changes between members that test them. The runs have a frozen core, and on our test molecules r²SCAN's 2p shifts of Al, Si, P and S were on average 6 to 7% larger than all-electron PySCF's, by up to 0.6 eV, and some metals' were off by as large a share or more. A small shift whose initial- and final-state parts nearly cancel can be off by a larger one. A member with unlike atoms of an element gives the sort that its note names. Unless the quantity names an element, that atom can be of another element from one member to the next, as the one that binds comes first. Outside metals each face has its own zero, its vacuum level, so a change of binding energy between faces includes that of their potentials, and spectra wouldn't show it as it stands. Members can differ in their site and coverage, and their own records have the known errors."], "members": [{"member": "bare TiN(100)", "note": "2p3/2 of Cl, bonded to Ti of the surface; counted from free SiCl4's Cl bonded to Si; its sort is unchecked against measurements", "r²SCAN": -6.04, "RPBE": -6.04, "PBEsol": -5.86}, {"member": "bare cubic TaN(100), distorted", "note": "2p3/2 of Cl, bonded to Ta of the surface; counted from free SiCl4's Cl bonded to Si; its own record has a doubt; its sort is unchecked against measurements. Here the slab is probably too thin or too distorted, so Ta's lines may be off by 0.8 eV, which can be most of a shift, and others are less sure.", "r²SCAN": -4.58, "RPBE": -4.55, "PBEsol": -4.35}], "agreement": {"margin": 0.1, "all methods": {"on_each_member's_sign": {"agree": 2, "disagree": 0}, "on_each_pair's_order": {"agree": 1, "disagree": 0}}, "RPBE against r²SCAN": {"on_each_member's_sign": {"agree": 2, "disagree": 0}, "on_each_pair's_order": {"agree": 1, "disagree": 0}, "mean_difference": 0.015, "mean_absolute_difference_as_percent_of_the_mean_size": 0.3, "mean_absolute_difference_in_changes_between_members_as_percent_of_their_mean_size": 2.1}, "PBEsol against r²SCAN": {"on_each_member's_sign": {"agree": 2, "disagree": 0}, "on_each_pair's_order": {"agree": 1, "disagree": 0}, "mean_difference": 0.205, "mean_absolute_difference_as_percent_of_the_mean_size": 3.9, "mean_absolute_difference_in_changes_between_members_as_percent_of_their_mean_size": 3.4}}}, {"quantity": "shift from the substrate's own line, of a surface atom that the species has changed, in eV", "methods_and_checks": ["Plane-wave PAW DFT in VASP 6.6.1, as the difference of total energies with and without a core hole, corrected on a surface for the hole's periodic images. Each functional takes the same structure, which r²SCAN+rVV10 in our DFT code relaxed, mostly from a learned potential's proposal. Each element's binding energies are tied to one measured line, so the functionals' agreement on their size shows little, and it's their changes between members that test them. The runs have a frozen core, and on our test molecules r²SCAN's 2p shifts of Al, Si, P and S were on average 6 to 7% larger than all-electron PySCF's, by up to 0.6 eV, and some metals' were off by as large a share or more. A small shift whose initial- and final-state parts nearly cancel can be off by a larger one. A member with unlike atoms of an element gives the sort that its note names. Unless the quantity names an element, that atom can be of another element from one member to the next, as the one that binds comes first. Outside metals each face has its own zero, its vacuum level, so a change of binding energy between faces includes that of their potentials, and spectra wouldn't show it as it stands. Members can differ in their site and coverage, and their own records have the known errors."], "members": [{"member": "bare TiN(100)", "note": "2p3/2 of surface Ti bonded to 5 N, and to Cl of the species; its sort is unchecked against measurements", "r²SCAN": 0.24, "RPBE": 0.2, "PBEsol": 0.2}, {"member": "bare cubic TaN(100), distorted", "note": "4f7/2 of surface Ta bonded to 5 N, and to Cl of the species; its own record has a doubt; its sort is unchecked against measurements. Here the slab is probably too thin or too distorted, so Ta's lines may be off by 0.8 eV, which can be most of a shift, and others are less sure.", "r²SCAN": -0.05, "RPBE": -0.11, "PBEsol": -0.12}], "agreement": {"margin": 0.1, "all methods": {"on_each_member's_sign": {"agree": 1, "disagree": 0, "too_close_to_tell": 1}, "on_each_pair's_order": {"agree": 1, "disagree": 0}}, "RPBE against r²SCAN": {"on_each_member's_sign": {"agree": 1, "disagree": 0, "too_close_to_tell": 1}, "on_each_pair's_order": {"agree": 1, "disagree": 0}, "mean_difference": -0.05, "mean_absolute_difference_as_percent_of_the_mean_size": 34.5, "mean_absolute_difference_in_changes_between_members_as_percent_of_their_mean_size": 6.9}, "PBEsol against r²SCAN": {"on_each_member's_sign": {"agree": 1, "disagree": 0, "too_close_to_tell": 1}, "on_each_pair's_order": {"agree": 1, "disagree": 0}, "mean_difference": -0.055, "mean_absolute_difference_as_percent_of_the_mean_size": 37.9, "mean_absolute_difference_in_changes_between_members_as_percent_of_their_mean_size": 10.3}}}]}